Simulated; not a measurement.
{"formula": "Ca2HfO4", "space_group": "Pbam", "property": "Seebeck coefficient against doping and temperature", "of": {"carriers": "electrons"}, "method": {"name": "Boltzmann equation at a constant relaxation time, on HSE06's bands with spin–orbit coupling, as our own script fitted them to its levels and r²SCAN's", "program": "The DFT code and BoltzTraP2 26.3.1", "known_error": "In our only tests with gaps over 1 eV in r²SCAN, on three oxides and TiCoSb, whose gaps reach 2.2 eV, it fell short of all 14 measured coefficients, typically by a third. Our checks add no k-points between the lines that a note describes, so a value can occasionally be off by several times what they show, above all where many bands cross near an edge, as in a supercell."}, "notes": ["Each mass is that of one parabolic band with as many electrons and the same conductivity or Seebeck coefficient.", "The values without an axis are for grains of all orientations side by side.", "While one sign of carrier conducts, the coefficient depends on how the relaxation time changes with energy, and not on its length. The second set of values has scattering in proportion to the density of states, which in doped crystals missed measurements by more, nearly always falling short, and sometimes had the wrong sign.", "The highest power factor is sought among the dopings of 10¹⁷ to 10²¹ per cm³ that give the coefficient the carriers' own sign, and leave the Fermi level within 0.5 eV of the gap.", "Doping only moves the Fermi level in the static crystal's bands, which is crude at 10²¹ per cm³. Phonon drag and polarons are left out, and whether the crystal can be so doped or so heated isn't calculated.", "The remaining notes are on the crystal's structure and ground state.", "The gap in r²SCAN is typically 20 to 30% too narrow, by our tests."], "caution": "The crystal's structure or ground state is in some doubt; see the notes after the results.", "values": {"net_doping_per_cm3": [1e+18, 1e+19, 1e+20, 1e+21], "seebeck_coefficient_microvolt_per_K": {"300 K": [-449, -255, -95, -26], "600 K": [-542, -346, -164, -53], "900 K": [-600, -402, -214, -78]}, "seebeck_coefficient_with_scattering_by_density_of_states_microvolt_per_K": {"300 K": [-401, -209, -61, -3], "600 K": [-489, -293, -116, -12], "900 K": [-540, -343, -156, -25]}, "seebeck_coefficient_by_axis_microvolt_per_K": {"a": {"300 K": [-449, -255, -95, -26], "600 K": [-542, -345, -164, -52], "900 K": [-599, -402, -213, -75]}, "b": {"300 K": [-445, -252, -90, -17], "600 K": [-534, -337, -153, -30], "900 K": [-584, -386, -196, -43]}, "c": {"300 K": [-450, -257, -97, -29], "600 K": [-546, -349, -168, -59], "900 K": [-606, -408, -220, -87]}}, "conductivity_over_relaxation_time_1e18_per_ohm_m_s": {"300 K": [0.042, 0.41, 3.9, 31], "600 K": [0.039, 0.39, 3.8, 30], "900 K": [0.037, 0.37, 3.6, 29]}, "conductivity_over_relaxation_time_by_axis_1e18_per_ohm_m_s": {"a": {"300 K": [0.035, 0.35, 3.3, 26], "600 K": [0.033, 0.33, 3.2, 25], "900 K": [0.031, 0.31, 3.0, 24]}, "b": {"300 K": [0.025, 0.25, 2.2, 13], "600 K": [0.022, 0.22, 2.1, 12], "900 K": [0.02, 0.2, 1.9, 11]}, "c": {"300 K": [0.065, 0.65, 6.2, 53], "600 K": [0.062, 0.62, 6.1, 53], "900 K": [0.06, 0.6, 5.9, 52]}}, "fermi_level_above_the_conduction_band_bottom_eV": {"300 K": [-0.07, 0.0, 0.1, 0.42], "600 K": [-0.2, -0.07, 0.08, 0.41], "900 K": [-0.35, -0.17, 0.04, 0.39]}, "conductivity_mass_in_electron_masses": {"300 K": [0.68, 0.68, 0.71, 0.92], "600 K": [0.72, 0.72, 0.74, 0.94], "900 K": [0.76, 0.76, 0.78, 0.97]}, "seebeck_mass_in_electron_masses": {"300 K": [0.71, 0.71, 0.73, 0.88], "600 K": [0.73, 0.73, 0.75, 0.9], "900 K": [0.76, 0.76, 0.78, 0.9]}, "highest_power_factor_over_relaxation_time_1e10_W_per_m_K2_s": {"300 K": 3.7, "600 K": 10, "900 K": 19}, "doping_at_that_power_factor_per_cm3": {"300 K": 5e+19, "600 K": 2e+20, "900 K": 4e+20}, "seebeck_coefficient_at_that_power_factor_microvolt_per_K": {"300 K": -130, "600 K": -131, "900 K": -128}, "gap_of_these_bands_eV": 5.46}, "structure": {"cell": {"a": 5.709, "b": 9.847, "c": 3.263}, "sites": [["Ca", "4g", 0.0668, 0.3195, 0], ["Hf", "2b", 0, 0, 0.5], ["O", "4g", 0.2278, 0.0444, 0], ["O", "4h", 0.1378, 0.8065, 0.5]], "relaxed_in": "r²SCAN", "starting_structure": "a calculated one from the Materials Project"}, "ground_state": {"method": "r²SCAN", "program": "dft", "energy_above_hull_meV_per_atom": 3, "magnetic_order": "none"}, "notes_on_the_results": {"notes": ["The bands are r²SCAN's, corrected by a fit to HSE06's own levels at 42 k-points. Near the edges the fit misses a point that is left out of it by about 2 meV, on average.", "The bands have a gap of 5.46 eV, against a gap of 4.36 eV in r²SCAN with spin–orbit coupling.", "Within 0.3 eV of their bottom, the conduction bands have minima at Γ (one valley).", "The sums count the calculated bands' states within 1.2 eV of the band edges, with BoltzTraP2's limit on the Fermi function's argument (fd._FD_XMAX) set to 60. For the second set, our script finds the mean squared velocity at each energy in bins of 0.005 meV, on up to eight randomly shifted k-meshes.", "BoltzTraP2 interpolated the bands from 510 k-points that symmetry leaves distinct, and misses further points near the edges by about 1 meV. The crystal's lattice planes lie up to 9.8 Å apart, so each k-point near a band edge was put on a line of 12 across the zone, at right angles to those planes. As a check, the sums were repeated with lines of half as many, and with a Fourier series that is smoother from one line to the next, each time with other random shifts. That changes the given tables of Seebeck coefficients and conductivities by 4% or less, with a coefficient's size taken as at least 86 μV/K and at most 500.", "The remaining notes are on the crystal's structure and ground state.", "Learned potentials relaxed some other structures of this formula and put them higher, and DFT didn't calculate them, so one may still be lower."]}, "run_times": {"this_property": ["r²SCAN+SOC single point with band energies, 10 runs (14 atoms, 60 k-points): from 11 s (bands at 5 k-points) to 2.5 min (bands at 86 k-points) on 16 vCPUs, summing to 8.5 min.", "Gaussian-process model of a hybrid's correction to the bands, 3 runs: 1 to 2 s each on 4 vCPUs (AMD EPYC), summing to 4 s.", "HSE06+SOC single point with band energies, 3 runs (14 atoms, 30 k-points, light settings): from 1.8 min (bands at 9 k-points) to 2.4 min (bands at 12 k-points) on 16 vCPUs (AMD EPYC), summing to 6.4 min.", "BoltzTraP2, band interpolation and Boltzmann transport, 3 runs (14 atoms, 13 bands): from 26 s to 31 s (both of those: 510 irreducible k-points) on 4 vCPUs (AMD EPYC), summing to 86 s.", "BoltzTraP2, band interpolation and search for valleys (14 atoms, 13 bands, 173 irreducible k-points): 4 s on 4 vCPUs (AMD EPYC).", "Together these used 4.1 vCPU-hours."]}}